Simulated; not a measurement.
{"formula": "EuCuP", "space_group": "P6_3/mmc", "property": "Bader charges", "method": {"name": "r²SCAN, with Bader's analysis of the density", "program": "our DFT code", "known_error": "In our tests on over 100 crystals, our DFT code's and VASP's mean charges of an element differed by 0.01 e in the median, and by about 0.3 e at most, in perchlorates, where our DFT code's match a calculation with all the electrons."}, "notes": ["A Bader charge is not an oxidation state: in a salt it's usually smaller, and in an alloy it also counts how the atoms share the space.", "Our own script averages the atoms' charges, and gives any maximum of the density on a bond between two like atoms of a non-metal or metalloid to those atoms.", "Electrons between the atoms, as in an electride, count as an atom's unless the density has a maximum there.", "The remaining notes are on the crystal's structure and ground state.", "r²SCAN puts Eu's filled 4f levels too high, which narrows the gap of a compound of divalent Eu or closes it, and its volume can be 5% too small.", "r²SCAN can choose the wrong magnetic order in a metal."], "structure": {"cell": {"a": 4.032, "c": 8.267}, "sites": [["Eu", "2a", 0, 0, 0], ["Cu", "2c", "1/3", "2/3", 0.25], ["P", "2d", "1/3", "2/3", 0.75]], "relaxed_in": "r²SCAN", "starting_structure": "a calculated one from the Materials Project"}, "values": {"mean_charges_e": {"Eu": 1.38, "Cu": -0.11, "P": -1.27}, "mean_basin_volumes_Å3": {"Eu": 19.1, "Cu": 15.6, "P": 23.6}}, "ground_state": {"method": "r²SCAN", "program": "our DFT code", "energy_above_hull_meV_per_atom": 0, "magnetic_order": "ferromagnetic"}, "run_times": {"this_property": ["Our DFT code, r²SCAN single point with Bader charges (6 atoms, 864 k-points, spin-polarised): 41 s on 4 vCPUs (AMD EPYC)."]}}